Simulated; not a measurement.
{"formula": "Se", "space_group": "C222_1", "property": "spontaneous polarisation and its reversal", "method": {"name": "the symmetry of the structure as r²SCAN+rVV10 relaxed it, within 0.03 Å", "program": "dft", "known_error": "A shallow polar well can be lost in this method, as that of SbSI, a real ferroelectric, was in our tests."}, "notes": ["The remaining notes are on the crystal's structure and ground state.", "The gap in r²SCAN+rVV10 is typically 20 to 30% too narrow, by our tests."], "caution": "The crystal's structure or ground state is in some doubt; see the notes after the results.", "structure": {"cell": {"a": 5.476, "b": 8.502, "c": 5.019}, "sites": [["Se", "8c", 0.1933, 0.1049, 0.1689]], "relaxed_in": "r²SCAN+rVV10", "starting_structure": "a calculated one from the Alexandria database"}, "values": {"spontaneous_polarisation_μC_per_cm2": 0}, "ground_state": {"method": "r²SCAN+rVV10", "program": "dft", "energy_above_hull_meV_per_atom": 39, "magnetic_order": "none"}, "notes_on_the_results": {"notes": ["The polar starting structure relaxes into one that isn't polar, and so has nothing to reverse.", "The remaining notes are on the crystal's structure and ground state.", "The crystal's relaxation began in space group P1 with 4 atoms in the primitive cell, and ended within 0.03 Å of the higher symmetry of space group C222_1.", "Another structure of this formula, a measured one (COD 9008579) in space group P3_221, lies 39 meV per atom below the crystal."]}}